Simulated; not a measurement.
{"formula": "La2Co3Al9", "space_group": "C2/c", "property": "Bader charges", "method": {"name": "r²SCAN, with Bader's analysis of the density", "program": "our DFT code", "known_error": "In our tests on over 100 crystals, our DFT code's and VASP's mean charges of an element differed by 0.01 e in the median, and by about 0.3 e at most, in perchlorates, where our DFT code's match a calculation with all the electrons."}, "notes": ["Sites are numbered by element in the order of the structure's list, and are given only where an element's atoms differ by 0.05 e or more.", "A Bader charge is not an oxidation state: in a salt it's usually smaller, and in an alloy it also counts how the atoms share the space.", "Our own script averages the atoms' charges, and gives any maximum of the density on a bond between two like atoms of a non-metal or metalloid to those atoms.", "Electrons between the atoms, as in an electride, count as an atom's unless the density has a maximum there.", "The remaining notes are on the crystal's structure and ground state.", "r²SCAN puts the magnetic metals Cr, Fe and Co too low in energy beside many of their compounds, so one that has been made can seem unstable, most of all where that element is among its competing phases."], "values": {"mean_charges_e": {"La": 1.13, "Co": -2.68, "Al": 0.64}, "charges_of_unlike_sites_e": {"Co1": -2.63, "Co2": -2.71, "Al1": 0.46, "Al2": 0.71, "Al3": 0.94, "Al4": 0.33, "Al5": 0.68}, "mean_basin_volumes_Å3": {"La": 21.1, "Co": 24.4, "Al": 13.0}}, "structure": {"cell": {"a": 13.076, "b": 7.459, "c": 10.505, "beta": 114.8}, "sites": [["La", "8f", 0.1694, 0.0833, 0.2489], ["Co", "4c", 0.25, 0.25, 0], ["Co", "8f", 0.0851, 0.2455, 0.5015], ["Al", "4e", 0, 0.3703, 0.25], ["Al", "8f", 0.0611, 0.0848, 0.9307], ["Al", "8f", 0.0947, 0.4154, 0.0367], ["Al", "8f", 0.1024, 0.3171, 0.7467], ["Al", "8f", 0.225, 0.4186, 0.4352]], "relaxed_in": "r²SCAN", "starting_structure": "a calculated one from the Alexandria database"}, "ground_state": {"method": "r²SCAN", "program": "our DFT code", "energy_above_hull_meV_per_atom": 70, "magnetic_order": "none"}, "run_times": {"this_property": ["Our DFT code, r²SCAN single point with Bader charges (28 atoms, 192 k-points): 44 s on 16 vCPUs (AMD EPYC)."]}}